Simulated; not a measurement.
{"formula": "Y10Ge3Sb3", "space_group": "P-62m", "property": "Mössbauer parameters", "of": {"nucleus": "121Sb"}, "method": {"name": "r²SCAN", "program": "dft", "known_error": "In our tests its isomer shifts missed 16 measured ones by 0.5 mm/s on average, and its quadrupole couplings missed 83 measured ones of various elements, three of them Sb's, by 10% in the median."}, "notes": ["The parameters are for atoms at rest. Velocities are for the γ ray of 37.13 keV. The coupling is eQVzz, for the ground level's tabulated quadrupole moment Q of −543 mb (Stone, IAEA, INDC(NDS)-0833, 2021).", "The isomer shift is against InSb, from the density at the nucleus by a straight line that is fitted to the measured shifts of 16 sites. In our tests that line put InSb itself at +0.47 mm/s, and not at zero. How well it ranks similar crystals hasn't been tested.", "Spin–orbit coupling is left out, which can move the gradients at and beside Sb. In our tests it moved some heavy elements' by next to nothing, and Bi's in Bi₂Se₃ by over half."], "structure": {"cell": {"a": 8.741, "c": 6.398}, "sites": [["Y", "3f", 0.2449, 0, 0], ["Y", "3g", 0.7561, 0, 0.5], ["Y", "4h", "1/3", "2/3", 0.243], ["Ge", "3f", 0.6124, 0, 0], ["Sb", "3g", 0.3929, 0, 0.5]], "relaxed_in": "r²SCAN", "starting_structure": "a calculated one from the Alexandria database"}, "values": {"sites": {"Sb": {"isomer_shift_mm_per_s": 1.66, "quadrupole_coupling_mm_per_s": -3.99, "Vzz_1e21_V_per_m2": 9.11, "asymmetry": 0.22, "Vzz_axis": "along c"}}}, "ground_state": {"method": "r²SCAN", "program": "dft", "energy_above_hull_meV_per_atom": 28, "magnetic_order": "none"}, "notes_on_the_results": {"notes": ["By Löwdin's projections, Sb's valence shell holds 1.46 s and 3.85 p electrons, of which the p orbital along the axis of Vzz holds 1.25 electrons, and the two across it 1.30 each on average. These counts move charge from anions to cations, so they compare only between sites with like neighbours, and to about 0.03 electron. In our tests an imbalance of under 0.2 electron followed the gradient poorly. In a few test crystals an s electron was worth about −19 mm/s of shift, and a p electron +1."]}, "run_times": {"this_property": ["r²SCAN single point with electric field gradients (16 atoms, 640 k-points): 22 s on 16 vCPUs (AMD EPYC).", "r²SCAN single point with electric field gradients (16 atoms, 288 k-points): 38 s on 4 vCPUs (AMD EPYC).", "r²SCAN single point (16 atoms, 288 k-points): 57 s on 4 vCPUs (AMD EPYC).", "Together these used 12 vCPU-minutes."]}}